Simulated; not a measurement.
{"formula": "Pd2Au2Sn", "space_group": "Imma", "property": "Bader charges", "method": {"name": "r²SCAN, with Bader's analysis of the density", "program": "our DFT code", "known_error": "In our tests on over 100 crystals, our DFT code's and VASP's mean charges of an element differed by 0.01 e in the median, and by about 0.3 e at most, in perchlorates, where our DFT code's match a calculation with all the electrons."}, "notes": ["Sites are numbered by element in the order of the structure's list, and are given only where an element's atoms differ by 0.05 e or more.", "A Bader charge is not an oxidation state: in a salt it's usually smaller, and in an alloy it also counts how the atoms share the space.", "Our own script averages the atoms' charges, and gives any maximum of the density on a bond between two like atoms of a non-metal or metalloid to those atoms.", "Electrons between the atoms, as in an electride, count as an atom's unless the density has a maximum there.", "The values leave out spin–orbit coupling."], "values": {"mean_charges_e": {"Pd": -0.16, "Au": -0.27, "Sn": 0.87}, "charges_of_unlike_sites_e": {"Au1": -0.24, "Au2": -0.3}, "mean_basin_volumes_Å3": {"Pd": 15.8, "Au": 19.7, "Sn": 17.0}}, "structure": {"cell": {"a": 4.572, "b": 5.783, "c": 13.331}, "sites": [["Pd", "8h", 0, 0.0021, 0.1856], ["Au", "4e", 0, 0.25, -0.0003], ["Au", "4e", 0, 0.25, 0.6255], ["Sn", "4e", 0, 0.25, 0.3692]], "relaxed_in": "r²SCAN", "starting_structure": "a calculated one from the Alexandria database"}, "ground_state": {"method": "r²SCAN", "program": "our DFT code", "energy_above_hull_meV_per_atom": 66, "magnetic_order": "none"}, "run_times": {"this_property": ["Our DFT code, r²SCAN single point with Bader charges (10 atoms, 540 k-points): 52 s on 4 vCPUs (Intel Xeon)."]}}